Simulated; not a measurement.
{"material": "amorphous SiO₂/largely crystalline HfO₂ with an oxide layer of 50% Be and 50% Mg, at 10.9×10¹⁴ cations/cm²", "family": "thinner and thicker dipole layers between amorphous silica and largely crystalline hafnia", "design": {"dopant": "Be", "codopant": "Mg", "share": 50, "cations": 12}, "added_cations_1e14_per_cm2": {"Be": 5.44, "Mg": 5.44}, "method": "Learned potentials made this structure. NEP89 quenched the two films, and PET-MAD relaxed them, and then, with every mass set to 25 u, melted the middle of the stack at 5000 K, held it at 3200 K for 4.5 ps, cooled it to 1400 K in 9 ps and then to 100 K, and relaxed it. r²SCAN at 500 eV (PAW, Γ point, dipole correction) then relaxed it for up to 12 steps, towards 0.12 eV/Å. Atoms tagged 0 stayed where the potentials put them, and those tagged 2 moved as one body. The undoped stacks' and crystalline oxides' values were calculated beforehand in the DFT code, with the same PAW files. A threshold shift is the vacuum step of a blank, which is the same stack with a layer of HfO₂, less this stack's. The blank's layer has as many cations as this one. What HSE06 adds to the blank is taken from a blank with eight. No cell was tested for whether bonds still join the silica to the hafnia.", "check_against_measurements": "At this dose the method failed its check. With La, Al and Y, mean shifts from the blank were 0.37 V off, where predicting no shift gives 0.29, though the three came out in the measured order. From the stack with no layer, which wasn't the check's zero, they were 0.20 V off. The measured values were interpolated or scaled from other doses, and the other elements and quantities are unchecked at this one. No measured shift was compared for Be. Measured with Mg alone, in other stacks: −0.2 V (Ritzenthaler et al., ICICDT 2015) and −0.5 V (Sato et al., VLSI Symposium 2008), both at unknown doses.", "limits": "There is no silicon channel, gate metal or fixed charge, and the layer was put at the interface by hand. The potentials have no explicit long-range electrostatics. PET-MAD's energies favour large dipoles more than r²SCAN's do, so it probably exaggerates differences between layers. The slab's free faces can set its gap. The melt's height is fixed by an assumed volume for each oxide, which the added thickness mostly repeats.", "note": "This is one small glass. Its step scatters from glass to glass by 0.6 to 1.2 V, depending on the layer, so only the mean of many is a prediction. A state's shares are as the DFT code divides it among the atoms, and another division would give other shares.", "zero_of_the_shifts": "The blank only adds HfO₂ to HfO₂, which should shift nothing, yet its vacuum step lies 0.41 ± 0.05 V from that of the stack with no layer, for an unknown cause. So the zero of these shifts is unsure by about that much, and those from the blank were mostly more negative than the measured ones. This layer's mean shift is negative from the blank and positive from the stack with no layer, so the calculation doesn't show which way it moves a threshold.", "threshold_shift_of_all_cells_V": {"mean": -0.399, "standard_error": 0.084, "cells": 128, "mean_from_the_stack_with_no_layer": 0.011}, "r2SCAN": {"vacuum_step_hafnia_less_silica_eV": -1.742, "slab_gap_eV": 3.94, "highest_filled_state_shares": {"O": 0.94, "Si": 0.02, "Hf": 0.02, "Be": 0.02, "Mg": 0.0}, "lowest_empty_state_shares": {"O": 0.4, "Si": 0.0, "Hf": 0.6, "Be": 0.0, "Mg": 0.0}, "threshold_shift_V": -0.174, "largest_force_left_eV_per_angstrom": 0.374, "dopants": {"Be": {"effective_coordination_number": 3.14, "oxygen_bond_angstrom": 1.587, "share_of_its_oxygens_on_Si": 0.33, "share_of_its_oxygens_on_Hf": 0.83}, "Mg": {"effective_coordination_number": 4.4, "oxygen_bond_angstrom": 2.025, "share_of_its_oxygens_on_Si": 0.71, "share_of_its_oxygens_on_Hf": 0.67}}, "Si_O_Si_bridges": 36, "oxygens_on_one_Si": 24, "O_O_bonds": 0}, "structure_from_the_learned_potentials": {"cell_angstrom": [10.5, 10.5, 28.0], "elements": "O Si Si Si O O O Si O O O Si Si O Si O Si Si Si O Si O O Si O O O Si Si O O O O O Si O O Si O O Si O O O O Si O O Si O O O O Si O Si O O O Si Si O O Si O O O O O O O O O O O O O O O Hf O O O Hf O O O Hf O O Hf O Hf O O O O Hf O O O Hf O O Hf O O Hf Hf Hf O O O Hf O Hf O O O O O Hf Hf Hf Hf O O O Hf Hf O O Hf O O O Hf Hf Hf O Hf O O O O Be O O Mg O O O Be Mg O Be Mg O Be Be Mg Mg Be Mg O O O O", "tags": "001111000001101110010001101001100011101001111100110101001111100011011110122121111112121212212111211222211221211221212212121221111222122211212221111111111111111111111111", "positions_angstrom": [[3.377, 3.662, 5.743], [4.443, 4.417, 6.727], [7.328, 6.796, 8.802], [3.304, 3.726, 15.247], [10.416, 6.57, 17.286], [8.203, 3.038, 11.99], [4.053, 10.207, 8.192], [3.452, 9.07, 7.189], [10.32, 10.194, 5.556], [0.429, 7.787, 6.84], [9.6, 4.135, 7.054], [4.727, 4.419, 12.651], [5.035, 0.228, 9.358], [0.727, 4.237, 5.099], [9.6, 7.821, 15.112], [4.64, 9.857, 10.63], [3.901, 9.978, 12.044], [1.226, 7.245, 8.188], [0.24, 4.218, 8.173], [8.816, 8.978, 18.605], [5.361, 7.169, 6.671], [0.87, 9.965, 8.011], [9.397, 2.346, 5.066], [10.398, 5.987, 13.051], [5.998, 3.657, 13.38], [4.699, 8.564, 6.284], [6.593, 1.502, 17.155], [9.644, 3.925, 5.467], [10.428, 0.563, 8.686], [4.983, 9.335, 13.15], [9.134, 0.068, 9.483], [4.219, 6.012, 6.604], [7.773, 5.666, 7.699], [6.551, 6.678, 5.679], [7.209, 2.525, 13.094], [4.745, 1.826, 9.585], [10.357, 3.713, 9.698], [0.819, 9.331, 6.511], [3.651, 9.358, 18.554], [2.749, 7.837, 8.026], [1.814, 3.294, 5.946], [6.606, 1.044, 13.0], [10.021, 1.179, 14.085], [4.462, 5.994, 12.992], [0.694, 2.375, 11.921], [1.042, 2.685, 10.427], [6.019, 4.172, 6.334], [0.948, 5.666, 8.284], [7.881, 9.55, 9.693], [6.603, 10.387, 9.095], [9.992, 1.498, 7.433], [9.769, 6.313, 14.512], [1.41, 1.772, 5.535], [4.052, 3.284, 9.741], [2.364, 9.515, 6.06], [7.235, 5.285, 6.189], [6.929, 6.995, 13.777], [0.958, 1.308, 9.64], [0.835, 7.856, 9.657], [7.214, 6.415, 15.282], [9.297, 2.019, 15.304], [4.112, 3.984, 8.251], [5.928, 7.349, 8.199], [10.37, 1.303, 5.852], [7.831, 5.009, 15.768], [8.222, 7.583, 16.02], [1.483, 3.366, 7.544], [7.792, 9.148, 11.261], [7.358, 6.075, 10.244], [7.795, 2.411, 14.721], [2.489, 3.326, 10.185], [8.346, 4.826, 5.073], [5.313, 4.017, 19.052], [3.405, 5.31, 21.117], [10.403, 0.059, 21.114], [8.532, 1.261, 19.308], [6.903, 7.837, 20.927], [4.656, 3.876, 16.117], [8.354, 3.611, 18.473], [4.854, 7.752, 14.332], [6.862, 6.014, 17.919], [3.077, 4.377, 18.425], [4.586, 8.993, 15.959], [10.404, 3.836, 22.502], [2.26, 10.193, 14.708], [8.652, 2.542, 22.874], [0.227, 4.049, 17.945], [1.654, 1.172, 21.396], [1.399, 1.207, 19.151], [5.153, 7.794, 22.882], [3.405, 3.834, 22.499], [9.242, 5.954, 11.976], [5.156, 1.172, 21.396], [2.935, 0.428, 16.955], [3.213, 6.839, 17.202], [9.418, 1.367, 16.804], [3.402, 2.583, 20.913], [1.128, 9.05, 13.496], [5.178, 1.186, 19.263], [1.658, 4.982, 22.933], [3.404, 0.056, 21.111], [8.654, 6.428, 21.414], [1.653, 2.542, 22.867], [5.643, 6.483, 15.819], [0.93, 2.777, 13.82], [8.654, 10.239, 22.93], [10.405, 5.312, 21.121], [7.115, 7.789, 18.845], [10.403, 9.092, 22.509], [2.571, 8.789, 16.365], [5.022, 7.029, 19.244], [5.154, 2.541, 22.868], [10.396, 2.587, 20.915], [8.808, 5.268, 17.546], [5.154, 4.981, 22.932], [10.496, 7.936, 18.823], [10.395, 7.839, 20.928], [8.651, 7.796, 22.889], [6.471, 9.37, 17.855], [6.903, 2.585, 20.914], [2.275, 4.925, 15.583], [8.653, 1.175, 21.399], [10.223, 2.272, 18.668], [5.156, 6.424, 21.41], [6.905, 3.834, 22.502], [1.23, 9.245, 17.994], [2.885, 7.648, 14.539], [1.53, 6.574, 19.335], [4.963, 0.076, 17.354], [3.404, 9.09, 22.506], [6.906, 5.31, 21.119], [1.655, 10.237, 22.927], [1.663, 5.469, 17.584], [5.153, 10.237, 22.928], [1.651, 7.796, 22.881], [8.656, 4.983, 22.934], [4.836, 5.604, 17.638], [6.679, 2.558, 18.886], [6.904, 9.09, 22.508], [4.773, 1.039, 15.201], [1.654, 6.425, 21.41], [6.905, 0.057, 21.114], [3.402, 7.835, 20.925], [8.802, 6.53, 19.305], [4.729, 4.061, 11.053], [5.137, 0.641, 13.624], [9.357, 8.867, 13.902], [8.196, 8.181, 8.856], [8.928, 10.216, 12.533], [0.182, 9.62, 11.809], [0.868, 4.692, 13.153], [10.176, 3.369, 15.25], [3.848, 8.112, 19.394], [2.466, 5.925, 13.676], [3.449, 3.844, 13.569], [3.826, 3.619, 19.528], [7.749, 7.262, 11.925], [1.044, 7.107, 12.799], [1.102, 8.773, 10.847], [2.189, 10.499, 18.35], [8.581, 4.54, 10.862], [8.106, 0.078, 17.74], [3.105, 0.878, 15.375], [6.017, 2.538, 15.583], [2.538, 9.102, 11.898], [2.43, 2.347, 15.216], [3.875, 0.958, 12.654], [0.57, 8.356, 15.551]]}, "structure_after_r2SCAN": {"cell_angstrom": [10.5, 10.5, 28.0], "elements": "O Si Si Si O O O Si O O O Si Si O Si O Si Si Si O Si O O Si O O O Si Si O O O O O Si O O Si O O Si O O O O Si O O Si O O O O Si O Si O O O Si Si O O Si O O O O O O O O O O O O O O O Hf O O O Hf O O O Hf O O Hf O Hf O O O O Hf O O O Hf O O Hf O O Hf Hf Hf O O O Hf O Hf O O O O O Hf Hf Hf Hf O O O Hf Hf O O Hf O O O Hf Hf Hf O Hf O O O O Be O O Mg O O O Be Mg O Be Mg O Be Be Mg Mg Be Mg O O O O", "tags": "001111000001101110010001101001100011101001111100110101001111100011011110122121111112121212212111211222211221211221212212121221111222122211212221111111111111111111111111", "positions_angstrom": [[3.377, 3.662, 5.743], [4.443, 4.417, 6.727], [7.338, 6.808, 8.797], [3.316, 3.563, 15.096], [10.241, 6.382, 17.125], [7.962, 2.71, 11.746], [4.053, 10.207, 8.192], [3.452, 9.07, 7.189], [10.32, 10.194, 5.556], [0.429, 7.787, 6.84], [9.6, 4.135, 7.054], [4.772, 4.532, 12.523], [5.016, 0.25, 9.357], [0.727, 4.237, 5.099], [9.507, 7.51, 14.972], [4.584, 9.922, 10.642], [3.705, 9.88, 11.967], [1.226, 7.245, 8.188], [0.24, 4.218, 8.173], [8.609, 8.765, 18.461], [5.361, 7.169, 6.671], [0.87, 9.965, 8.011], [9.397, 2.346, 5.066], [10.39, 5.622, 13.039], [6.234, 4.133, 13.13], [4.699, 8.564, 6.284], [6.439, 1.248, 16.988], [9.644, 3.925, 5.467], [10.428, 0.563, 8.686], [4.807, 9.426, 13.137], [9.142, 0.088, 9.511], [4.219, 6.012, 6.604], [7.773, 5.666, 7.699], [6.551, 6.678, 5.679], [6.983, 2.648, 12.978], [4.723, 1.839, 9.575], [10.33, 3.679, 9.665], [0.819, 9.331, 6.511], [3.537, 9.032, 18.334], [2.749, 7.837, 8.026], [1.814, 3.294, 5.946], [5.828, 1.565, 13.168], [9.806, 0.853, 13.919], [4.291, 6.052, 12.816], [0.426, 2.251, 11.776], [1.0, 2.659, 10.373], [6.019, 4.172, 6.334], [0.948, 5.666, 8.284], [7.879, 9.566, 9.696], [6.588, 10.405, 9.134], [9.992, 1.498, 7.433], [9.832, 5.973, 14.533], [1.41, 1.772, 5.535], [4.012, 3.288, 9.723], [2.364, 9.515, 6.06], [7.235, 5.285, 6.189], [6.764, 6.95, 13.653], [1.03, 1.298, 9.563], [0.799, 7.822, 9.636], [7.0, 6.248, 15.11], [9.151, 1.793, 15.106], [4.112, 3.984, 8.251], [5.928, 7.349, 8.199], [10.37, 1.303, 5.852], [7.658, 4.847, 15.552], [8.09, 7.359, 15.842], [1.483, 3.366, 7.544], [7.812, 9.151, 11.262], [7.398, 6.1, 10.242], [7.694, 2.299, 14.526], [2.462, 3.311, 10.242], [8.346, 4.826, 5.073], [5.105, 3.8, 18.878], [3.185, 5.099, 20.931], [10.184, -0.152, 20.928], [8.303, 1.067, 19.122], [6.684, 7.627, 20.741], [4.654, 3.607, 16.007], [8.142, 3.436, 18.293], [4.714, 7.719, 14.167], [6.659, 5.807, 17.703], [2.851, 4.11, 18.24], [4.405, 8.816, 15.841], [10.185, 3.625, 22.317], [2.023, 10.048, 14.674], [8.433, 2.332, 22.688], [-0.008, 3.865, 17.691], [1.434, 0.962, 21.21], [1.126, 1.076, 18.986], [4.933, 7.584, 22.696], [3.185, 3.624, 22.313], [9.153, 5.582, 12.054], [4.936, 0.961, 21.211], [2.685, 0.274, 16.921], [3.022, 6.663, 17.12], [9.221, 1.175, 16.623], [3.183, 2.373, 20.727], [1.1, 8.737, 13.439], [4.956, 1.006, 19.089], [1.438, 4.772, 22.747], [3.184, -0.154, 20.925], [8.434, 6.217, 21.228], [1.434, 2.331, 22.681], [5.424, 6.314, 15.622], [0.877, 2.373, 13.65], [8.435, 10.028, 22.744], [10.185, 5.101, 20.935], [6.898, 7.572, 18.664], [10.183, 8.881, 22.323], [2.426, 8.58, 16.338], [4.83, 6.745, 19.084], [4.934, 2.33, 22.683], [10.177, 2.377, 20.73], [8.622, 5.09, 17.333], [4.935, 4.771, 22.746], [10.282, 7.724, 18.658], [10.175, 7.628, 20.742], [8.432, 7.585, 22.703], [6.286, 9.158, 17.688], [6.683, 2.375, 20.728], [2.35, 4.797, 15.479], [8.434, 0.965, 21.213], [9.953, 2.13, 18.479], [4.936, 6.213, 21.224], [6.686, 3.624, 22.316], [1.022, 9.077, 17.921], [2.735, 7.525, 14.433], [1.327, 6.348, 19.158], [4.748, -0.133, 17.259], [3.184, 8.88, 22.32], [6.686, 5.1, 20.933], [1.436, 10.027, 22.742], [1.487, 5.249, 17.411], [4.933, 10.027, 22.742], [1.432, 7.585, 22.695], [8.436, 4.773, 22.748], [4.655, 5.365, 17.43], [6.481, 2.356, 18.688], [6.684, 8.879, 22.322], [4.453, 0.812, 15.212], [1.434, 6.214, 21.225], [6.685, -0.153, 20.928], [3.182, 7.625, 20.739], [8.588, 6.311, 19.114], [4.74, 4.099, 10.955], [4.615, 0.672, 13.608], [9.277, 8.386, 13.602], [8.187, 8.211, 8.837], [9.101, 10.082, 12.437], [0.304, 9.523, 11.784], [0.921, 4.36, 13.139], [10.14, 3.054, 15.027], [3.628, 7.793, 19.18], [2.429, 5.744, 13.593], [3.651, 3.748, 13.48], [3.632, 3.364, 19.325], [7.919, 7.222, 11.973], [0.967, 6.788, 12.7], [1.182, 8.664, 10.813], [1.778, 10.44, 18.144], [8.384, 4.37, 10.804], [7.913, -0.145, 17.568], [2.847, 0.708, 15.386], [5.873, 2.136, 15.353], [2.559, 8.749, 11.786], [2.372, 2.237, 15.073], [3.308, 0.804, 12.611], [0.388, 8.205, 15.458]]}, "run_times": ["melt and quench of 2 cells with the learned potential PET-MAD, 64 runs (168 atoms): 2,767 to 6,503 s each on 4 vCPUs (AMD EPYC, Intel Xeon).", "r²SCAN relaxation, 128 runs (168 atoms): 121 to 727 s each on 16 vCPUs (AMD EPYC, Intel Xeon).", "HSE06 single point, 4 runs (168 atoms): 395 to 955 s each on 16 vCPUs (AMD EPYC, Intel Xeon)."]}